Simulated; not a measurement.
{"formula": "NaPr2(SO4)2F3", "space_group": "C2/c", "property": "lattice thermal conductivity", "of": {"temperature_K": 300}, "method": {"name": "the phonons' Boltzmann equation with three-phonon, four-phonon and isotope scattering, and wave-like tunnelling between branches, on forces from r²SCAN", "program": "Our DFT code, phono3py 4.13 and FourPhonon 1.3, with our own scripts for the force constants", "known_error": "In our test of r²SCAN near 300 K on 44 crystals that are bonded in three dimensions, it lay typically 13% above single crystals' measured values and 50% above polycrystals', and one in ten was off by a factor of 2."}, "notes": ["The crystal is taken as perfectly ordered, and any mixing of its elements on one kind of site, as in a solid solution, would usually lower the conductivity, and greatly if their masses differ widely.", "The conductivity is a mean over directions, for the perfect lattice as it is at 0 K, whether or not that survives to this temperature.", "The force constants were fitted to the forces in 70 randomly displaced supercells, with Born charges found by perturbation theory in our DFT code with r²SCAN.", "The strongest bonds set the cubic forces' share, which says little of a loosely held atom.", "The carriers' medians are weighted by the heat that each mode carries, and that of the free path needn't be the product of the other two. These medians follow whichever modes still carry the heat, so more scattering can raise them.", "Branches are counted from the lowest at each wavevector.", "The phonons' mesh has 150 wavevectors, and a listed mode's share of the heat is that of all its equivalent wavevectors together. The modes nearest Γ also stand for the longer waves that the mesh misses, so their shares, and those of the lowest frequencies, depend on the mesh.", "Tunnelling between branches is in the conductivity, and is left out of the shares of the heat and of the medians.", "The 4f levels of Pr, which scatter phonons and hold heat in a real crystal, are left out.", "An element's sites are numbered in the order in which the structure lists them.", "Wavevectors q are in the reciprocal axes of the conventional cell.", "Our tests of these vibrations against measurement had no crystal with a partly filled 4f shell in the core.", "The remaining notes are on the crystal's structure and ground state.", "Pr is calculated as trivalent, with its 4f electrons held in the core, so their moment and levels are left out. Its PAW file is pslibrary's, regenerated with an added f projector that was set by agreement with VASP.", "Pr's filled 4f level can really lie above the anions' bands, and narrow the gap greatly.", "The gap in r²SCAN is usually too narrow, unless a real 4f level lies inside it."], "structure": {"cell": {"a": 15.656, "b": 6.93, "c": 8.241, "beta": 115.71}, "sites": [["Na", "4e", 0, 0.1223, 0.25], ["Pr", "8f", 0.1197, 0.4086, 0.962], ["S", "8f", 0.1786, 0.0853, 0.6619], ["O", "8f", 0.1197, 0.0901, 0.1139], ["O", "8f", 0.1308, 0.2357, 0.5263], ["O", "8f", 0.1943, 0.1504, 0.8451], ["O", "8f", 0.2249, 0.4527, 0.3208], ["F", "4e", 0, 0.7886, 0.25], ["F", "8f", 0.0446, 0.4436, 0.1602]], "relaxed_in": "r²SCAN", "starting_structure": "a calculated one from the Materials Project"}, "values": {"conductivity_W_per_m_K": 1.7, "conductivity_by_axis_W_per_m_K": {"a": 1.4, "b": 1.7, "c": 2.0}, "principal_conductivities_W_per_m_K": [1.4, 1.7, 2.0], "isotopically_pure_conductivity_W_per_m_K": 1.7, "conductivity_in_100_nm_grains_W_per_m_K": 1.5, "conductivity_by_axis_within_one_100_nm_grain_W_per_m_K": {"a": 1.2, "b": 1.5, "c": 1.7}, "frequency_below_which_heat_is_carried_in_100_nm_grains_cm-1": {"50%": 58, "90%": 183}, "percent_of_heat_by_the_lowest_three_branches_in_100_nm_grains": 72, "lattice_thermal_diffusivity_mm2_per_s": 0.72, "isochoric_heat_capacity_MJ_per_m3_K": 2.36, "heat_carriers": {"median_free_path_nm": 13, "median_speed_km_per_s": 2.8, "median_lifetime_ps": 4.5, "percent_of_heat_capacity_that_carries_half_the_heat": 0.66}, "frequency_below_which_heat_is_carried_cm-1": {"50%": 56, "90%": 164}, "percent_of_heat_by_frequency_cm-1": {"0 to 50": 38, "50 to 100": 45, "100 to 150": 6, "150 to 200": 4, "200 to 250": 2, "250 to 300": 1, "300 to 350": 1, "over 350": 4}, "percent_of_heat_by_branch": {"1": 29, "2": 27, "3": 20, "4": 3, "5": 2, "6": 1, "7 to 96": 18}, "modes_that_carry_the_most_heat": [{"branch": 3, "at": "q = (0, 1/5, 0)", "equivalent_wavevectors": 2, "frequency_cm-1": 58, "speed_km_per_s": 5.5, "lifetime_ps": 5.5, "percent_of_heat": 3.9}, {"branch": 1, "at": "q = (0, 0, 1/5)", "equivalent_wavevectors": 2, "frequency_cm-1": 29, "speed_km_per_s": 3.1, "lifetime_ps": 20, "percent_of_heat": 3.6}, {"branch": 2, "at": "q = (0, 1/5, 0)", "equivalent_wavevectors": 2, "frequency_cm-1": 31, "speed_km_per_s": 3.1, "lifetime_ps": 14, "percent_of_heat": 3.1}, {"branch": 3, "at": "q = (1/3, 0, 0)", "equivalent_wavevectors": 2, "frequency_cm-1": 44, "speed_km_per_s": 5.3, "lifetime_ps": 6.6, "percent_of_heat": 3.0}, {"branch": 3, "at": "q = (0, 0, 1/5)", "equivalent_wavevectors": 2, "frequency_cm-1": 51, "speed_km_per_s": 5.3, "lifetime_ps": 5.6, "percent_of_heat": 2.9}, {"branch": 3, "at": "q = (1/3, 0, −1/5)", "equivalent_wavevectors": 2, "frequency_cm-1": 52, "speed_km_per_s": 5.5, "lifetime_ps": 5.2, "percent_of_heat": 2.9}, {"branch": 1, "at": "q = (1/3, 0, 0)", "equivalent_wavevectors": 2, "frequency_cm-1": 22, "speed_km_per_s": 2.7, "lifetime_ps": 23, "percent_of_heat": 2.8}, {"branch": 1, "at": "q = (0, 1/5, 0)", "equivalent_wavevectors": 2, "frequency_cm-1": 26, "speed_km_per_s": 2.7, "lifetime_ps": 16, "percent_of_heat": 2.8}], "heat_capacity_weighted_anharmonic_linewidth_percent_of_frequency": 3.8, "cubic_forces_at_classical_thermal_displacements_percent_of_harmonic": 13, "four_phonon_percent_of_heat_carrying_phonons_scattering": 14, "tunnelling_percent_of_conductivity": 25}, "ground_state": {"method": "r²SCAN", "program": "our DFT code", "energy_above_hull_meV_per_atom": 0, "magnetic_order_without_4f_moments": "none"}, "notes_on_the_results": {"notes": ["The direction of the lowest principal value lies 12° from a.", "The conductivity would be 18% higher without four-phonon scattering, and unchanged in the relaxation-time approximation.", "Our own correction for the longest sound waves, which phono3py's mesh samples poorly, gives 15% of the conductivity.", "The grains' walls are taken to scatter every phonon. The conductivity in grains includes 0.42 W/(m K) of tunnelling, which was calculated again with the walls' scattering added to the modes' widths. The values by axis within one grain include tunnelling.", "Tunnelling isn't calculated again for the mean values without four-phonon scattering and with one isotope of each element, but is held at 0.42 W/(m K).", "By the fitted force constants, the lowest optical mode at Γ is 65 cm⁻¹, with 53% of its kinetic energy on O (23% on O2 and 14% on O1) and 31% on Pr; and the lowest mode of the waves that double the cell, at the zone-boundary point q = (1, 0, 0), is 53 cm⁻¹, moving the atoms mostly along b, with 46% of its kinetic energy on Pr, 27% on O, 13% on S and 11% on F. A mode can be low because its atoms are heavy, so these shares needn't show which atom is held most loosely.", "A separate calculation of its harmonic spectrum, by frozen waves, found no imaginary mode at its own wavevectors."]}, "run_times": {"this_property": ["Drawing of randomly displaced supercells: 5 s on 4 vCPUs (AMD EPYC).", "Our DFT code, r²SCAN single point, 74 runs: from 10 s (96 atoms, 4 k-points) to 41 s (160 atoms, 6 k-points) on 16 vCPUs, summing to 25 min.", "Our DFT code, r²SCAN DFPT permittivity and Born charges with their ground state (32 atoms, 30 k-points): 3.1 min on 16 vCPUs (AMD EPYC).", "phono3py and FourPhonon, phonon Boltzmann transport with three-phonon scattering and randomly sampled four-phonon processes, after a fit of force constants to given forces (32 atoms, 150 three-phonon q-points): 13 min on 16 vCPUs (AMD EPYC).", "Together these used 11 vCPU-hours."]}}